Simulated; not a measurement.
{"formula": "Rb4CuZn3F12", "space_group": "I4/mmm", "property": "band gap", "method": {"name": "HSE06, without phonons or spin–orbit coupling", "program": "dft", "known_error": "In our tests on 44 magnetic insulators of 3d metals, HSE06 missed the measured gap, mostly an edge of absorption, by 0.7 eV on average, and was usually too wide."}, "notes": ["Excitations within a partly filled d shell can absorb light far below this gap.", "The remaining notes are on the crystal's structure and ground state.", "r²SCAN can choose the wrong magnetic order, or give one to a crystal that really has none."], "caution": "The crystal's structure or ground state is in some doubt; see the notes after the results.", "structure": {"cell": {"a": 8.264, "c": 8.128}, "sites": [["Rb", "8f", 0.25, 0.25, 0.25], ["Cu", "2a", 0, 0, 0], ["Zn", "2b", 0, 0, 0.5], ["Zn", "4c", 0, 0.5, 0], ["F", "4d", 0, 0.5, 0.25], ["F", "4e", 0, 0, 0.2351], ["F", "8i", 0.2569, 0, 0], ["F", "8j", 0.2559, 0.5, 0]], "relaxed_in": "r²SCAN", "starting_structure": "a calculated one from the Alexandria database"}, "values": {"band_gap_eV": 4.13, "gap_type": null, "least_direct_gap_eV": null, "sizes_of_the_largest_moments_within_atomic_spheres_μB": {"Cu": 0.83}}, "ground_state": {"method": "r²SCAN", "program": "dft", "energy_above_hull_meV_per_atom": 12, "band_gap_eV": 1.07, "magnetic_order": "antiferromagnetic", "kind_of_order_is_decided_in_this_method": false}, "notes_on_the_results": {"notes": ["Whether the gap is direct is left open, since the calculated cell, of 40 atoms, is nearly 8 copies of a smaller one, whose bands it folds together.", "The remaining notes are on the crystal's structure and ground state.", "The crystal's relaxation began in space group Im-3m with 20 atoms in the primitive cell, and didn't keep that symmetry.", "The magnetic order is undecided, since the lowest states are too close to rank with confidence. The spins lie 7.1 Å or more apart and hardly couple, so they would be paramagnetic at all but the lowest temperatures."]}, "run_times": {"this_property": ["HSE06 single point with band energies (40 atoms, 16 k-points, bands at 4 k-points, spin-polarised): 88 s on 32 vCPUs (Intel Xeon)."]}}